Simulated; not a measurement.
{"formula": "FeP4O12", "space_group": "C2/c", "property": "electric field gradients and quadrupole couplings", "method": {"name": "r²SCAN+U (U = 2.5 eV on Fe)", "program": "dft", "known_error": "In our tests on 74 crystals, none a known magnet or with a U, 83 quadrupole couplings lay typically 10% from the measured ones, but small ones can be far off, and in four salts with nearly degenerate d orbitals Fe's Mössbauer splittings were mostly 1.6 to 3 times too large."}, "notes": ["The gradients are for atoms at rest. Vzz is the tensor's principal value of largest size. A coupling is the size of eQVzz/h, for the isotope's tabulated quadrupole moment Q (Stone, IAEA, INDC(NDS)-0833, 2021). A site's number counts its element's sites in the structure's order.", "The gradients are those of the magnetic state, whose order, uneven filling of the orbitals or slight distortion can give a site a gradient or an asymmetry that the structure's symmetry forbids. Where it makes a site's atoms differ, the largest is given. An NQR line leaves out the hyperfine field of that order, which would split it.", "The remaining notes are on the crystal's structure and ground state.", "In our tests on oxides, the gap in r²SCAN with a U missed measured ones by 0.5 eV on average, and was about as often too wide as too narrow.", "r²SCAN+U can choose the wrong magnetic order, or give one to a crystal that really has none."], "caution": "Some of these results are doubtful; see the notes after them.", "structure": {"cell": {"a": 8.321, "b": 11.791, "c": 9.202, "beta": 95.61}, "sites": [["Fe", "4e", 0, 0.1115, 0.25], ["P", "8f", 0.0466, 0.3399, 0.4688], ["P", "8f", 0.2422, 0.0435, 0.9975], ["O", "8f", 0.0789, 0.3109, 0.6249], ["O", "8f", 0.0876, 0.2481, 0.3648], ["O", "8f", 0.1296, 0.0054, 0.3785], ["O", "8f", 0.1348, 0.3777, 0.0789], ["O", "8f", 0.1429, 0.4497, 0.4222], ["O", "8f", 0.1727, 0.1095, 0.1138]], "relaxed_in": "r²SCAN+U (U = 2.5 eV on Fe)", "starting_structure": "a calculated one from the Alexandria database"}, "values": {"sites": {"Fe": {"Vzz_1e21_V_per_m2": -2.17, "asymmetry": 0.13}, "P1": {"Vzz_1e21_V_per_m2": -6.49, "asymmetry": 0.66}, "P2": {"Vzz_1e21_V_per_m2": -6.19, "asymmetry": 0.86}, "O1": {"Vzz_1e21_V_per_m2": -7.84, "asymmetry": 0.44, "Vzz_axis": "at 89° to its shortest bond (to P)", "isotope": "17O", "quadrupole_coupling_size_MHz": 4.86, "highest_NQR_line_MHz": 1.41}, "O2": {"Vzz_1e21_V_per_m2": -8.66, "asymmetry": 0.91, "Vzz_axis": "at 83° to its shortest bond (to P)", "isotope": "17O", "quadrupole_coupling_size_MHz": 5.36, "highest_NQR_line_MHz": 1.44}, "O3": {"Vzz_1e21_V_per_m2": 10.6, "asymmetry": 0.18, "Vzz_axis": "towards a neighbouring P", "isotope": "17O", "quadrupole_coupling_size_MHz": 6.56, "highest_NQR_line_MHz": 1.95}, "O4": {"Vzz_1e21_V_per_m2": 13.7, "asymmetry": 0.43, "Vzz_axis": "at 23° to its shortest bond (to P)", "isotope": "17O", "quadrupole_coupling_size_MHz": 8.48, "highest_NQR_line_MHz": 2.46}, "O5": {"Vzz_1e21_V_per_m2": 13.8, "asymmetry": 0.28, "Vzz_axis": "at 21° to its shortest bond (to P)", "isotope": "17O", "quadrupole_coupling_size_MHz": 8.55, "highest_NQR_line_MHz": 2.53}, "O6": {"Vzz_1e21_V_per_m2": 9.99, "asymmetry": 0.2, "Vzz_axis": "towards a neighbouring P", "isotope": "17O", "quadrupole_coupling_size_MHz": 6.18, "highest_NQR_line_MHz": 1.84}}}, "ground_state": {"method": "r²SCAN+U", "program": "dft", "energy_above_hull_meV_per_atom": 104, "magnetic_order": "antiferromagnetic"}, "notes_on_the_results": {"notes": ["By Löwdin's projections, O3's p orbital along the axis of Vzz holds 1.58 electrons, and the two across it 1.79 each on average; O4's p orbital along the axis of Vzz holds 1.48 electrons, and the two across it 1.80 each on average; O5's p orbital along the axis of Vzz holds 1.48 electrons, and the two across it 1.81 each on average. These counts move charge from anions to cations, so they compare only between sites with like neighbours, and to about 0.03 electron. In our tests such counts followed large changes of a gradient, but not always those of about 10%.", "Where the asymmetry is near 1, Vzz's sign and axis say little.", "The remaining notes are on the crystal's structure and ground state.", "The electrons with a U may settle in several states, and this is the lowest that a search found in this cell."]}, "run_times": {"this_property": ["r²SCAN+U single point with electric field gradients (68 atoms, 48 k-points, spin-polarised): 92 s on 16 vCPUs (AMD EPYC).", "r²SCAN+U single point (68 atoms, 48 k-points, spin-polarised): 2.2 min on 16 vCPUs (AMD EPYC).", "Together these used 61 vCPU-minutes."]}}